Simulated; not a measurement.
{"material": "amorphous Ge₂₆Se₆₉Te₅", "nominal_atomic_percent": {"Ge": 26.0, "Se": 69.0, "Te": 5.0}, "how_its_cells_were_made": "A learned potential (a NEP) cooled 6 melts of about 100 atoms (starting temperature 1200 K) at 0.7 K/ps, under 0.3 GPa, and another, PET-MAD, annealed them. VASP, in r²SCAN+rVV10 without spin, then relaxed each glass's atoms and volume at 0 K. The melts were cooled under a load, which was chosen to bring six trial glasses near their measured densities. So fast a quench leaves more disorder than a real glass has, and the composition may really crystallise or unmix.", "cell": "Number 5 of 6. One cell's values scatter about the glass's.", "atoms_in_the_cell": {"Ge": 26, "Se": 69, "Te": 5}, "structure": {"method": "A learned potential's quench, last relaxed in r²SCAN+rVV10 by our DFT code.", "cubic_cell_side_angstrom": 14.772, "positions_angstrom": {"Ge": [[8.26, 12.62, 11.85], [0.24, 8.22, 13.52], [5.98, 12.68, 2.96], [8.88, 8.97, 11.6], [0.29, 11.59, 12.99], [1.59, 4.24, 4.81], [10.62, 1.97, 5.88], [11.93, 10.64, 3.71], [8.15, 6.93, 13.76], [11.84, 13.32, 13.11], [14.15, 1.85, 7.1], [8.39, 3.25, 13.91], [3.93, 4.37, 1.89], [8.96, 12.07, 3.13], [13.48, 5.11, 13.05], [11.06, 2.09, 13.01], [1.16, 7.18, 5.32], [14.54, 14.04, 0.83], [12.48, 7.88, 4.75], [4.01, 3.01, 10.89], [5.75, 14.74, 10.77], [2.26, 10.04, 7.07], [2.46, 5.48, 13.07], [9.91, 5.07, 4.54], [2.61, 13.33, 2.66], [0.64, 9.75, 10.13]], "Se": [[6.78, 13.54, 8.99], [11.19, 1.94, 3.57], [5.3, 14.48, 4.35], [11.94, 0.36, 11.62], [10.98, 9.53, 5.58], [11.59, 6.07, 11.97], [11.99, 3.28, 9.63], [9.76, 8.69, 13.8], [1.01, 0.15, 7.45], [8.96, 13.73, 9.85], [12.87, 11.46, 12.05], [6.06, 7.67, 14.57], [4.27, 5.27, 11.57], [10.11, 12.93, 5.06], [7.79, 13.63, 1.76], [0.63, 1.3, 1.68], [5.98, 3.16, 1.62], [13.94, 8.39, 11.37], [7.14, 10.57, 11.46], [0.22, 10.17, 0.1], [13.89, 7.24, 6.54], [0.63, 4.87, 11.67], [4.17, 11.8, 1.74], [0.42, 12.45, 2.52], [14.27, 3.13, 5.09], [12.12, 0.6, 7.09], [10.48, 9.2, 9.85], [9.78, 12.26, 13.59], [2.8, 0.49, 1.3], [1.95, 8.36, 8.74], [10.74, 4.23, 6.6], [2.5, 9.1, 4.91], [6.64, 14.04, 12.83], [13.69, 9.17, 3.15], [2.43, 5.61, 6.55], [14.27, 2.9, 9.25], [0.89, 5.98, 3.28], [9.12, 5.21, 0.29], [11.94, 5.64, 9.7], [12.83, 3.15, 14.21], [4.14, 6.65, 2.63], [12.21, 13.82, 0.65], [2.57, 7.77, 13.56], [7.1, 10.91, 4.05], [2.93, 1.56, 12.41], [4.2, 11.23, 7.8], [7.13, 2.86, 7.01], [0.21, 11.13, 6.73], [6.34, 7.15, 2.1], [9.32, 3.27, 3.08], [7.77, 6.86, 11.4], [11.52, 6.27, 3.3], [9.66, 1.44, 0.05], [6.05, 2.85, 14.04], [3.19, 13.65, 4.94], [6.24, 2.3, 10.58], [2.82, 3.43, 8.88], [7.98, 6.33, 5.14], [3.23, 2.94, 3.71], [2.36, 3.93, 0.11], [7.61, 9.52, 7.1], [14.12, 11.37, 8.92], [12.34, 12.91, 4.28], [13.81, 6.64, 0.05], [0.88, 13.77, 13.54], [10.38, 10.66, 1.91], [9.38, 3.18, 11.74], [8.41, 1.09, 6.08], [2.07, 10.97, 11.56]], "Te": [[5.4, 9.04, 8.38], [9.11, 7.81, 8.2], [3.04, 1.62, 7.1], [6.29, 4.38, 5.19], [3.18, 14.44, 10.72]]}}, "density": {"method": "The volume that VASP's r²SCAN+rVV10 gave after the learned potential's quench.", "known_error": "It was about 4% under the measured density in 32 chalcogenide glasses and films.", "g_per_cm3": 4.11}, "thermal_conductivity": {"method": "Calculated by the harmonic theory of Allen and Feldman, in r²SCAN+rVV10 without spin, by our plane-wave PAW DFT code. That relaxed the cell's atoms again at its volume, to 0.003 eV/Å, and found its force constants by perturbation theory, at 300 eV and Γ. They were interpolated to 4×4×4 wavevectors, with the long-ranged forces of the Born charges. A mode's diffusivity sums its couplings to the others by the heat flux, and we gave that sum's delta function a Gaussian's standard deviation of 0.38 meV, which is four spacings of the lower half of the modes. The modes have Bose–Einstein statistics, and the structure is frozen at every temperature. Anharmonicity, the long free paths of sound waves, any electrons' heat and a film's interfaces are left out.", "known_error": "It usually reads low, and it failed its check on changes. For about 35 chalcogenide glasses and films at room temperature, it gave a median of about 0.75 of the measured value, and 0.6 to 1.15 for eight in ten. Most bulk selenides read about 0.7, as did Ge₂Sb₂Te₅, the best-measured film, while one laboratory's films and two Te-rich glasses mostly read high. It followed the changes among bulk Ge–Ga–Se glasses, but among like tellurides it did worse than assuming none. Other temperatures are unchecked, and many such glasses soften or crystallise below 600 K.", "at_300_k_w_per_m_k": 0.13, "along_x_y_and_z_at_300_k_w_per_m_k": [0.156, 0.134, 0.101], "by_temperature_w_per_m_k": {"100 K": 0.115, "150 K": 0.123, "200 K": 0.127, "250 K": 0.129, "300 K": 0.13, "400 K": 0.132, "500 K": 0.132, "600 K": 0.133}}, "dielectric_response": {"method": "Perturbation theory in r²SCAN+rVV10 by our DFT code, on one shifted k-point, with the ions' part from the harmonic modes at Γ. One soft mode can dominate that part in a cell.", "known_error": "These weren't checked against measurements, and defect levels in a quenched cell's gap can inflate them. In 99 chalcogenide cells the electronic constant was a median 6% above that of a method in VASP, and the static one 9%.", "electronic_dielectric_constant": 5.92, "static_dielectric_constant": 7.55, "mean_born_charges_e": {"Ge": 2.36, "Se": -0.93, "Te": 0.51}}, "run_times": ["r²SCAN+rVV10 relaxation, perturbation theory with a field and Allen–Feldman sums in our DFT code (100 atoms): 1,085 s on 16 vCPUs (AMD EPYC)."]}